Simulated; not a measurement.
{"formula": "P2N7H12Cl", "space_group": "P-1", "property": "effective masses", "method": {"name": "r²SCAN+rVV10 without spin–orbit coupling or phonons, as the bare bands' conductivity masses, averaged over each edge's carriers at 300 K", "program": "The DFT code and BoltzTraP2 26.3.1"}, "notes": ["A carrier's mass is the harmonic mean over directions.", "The distance to the next band is the least at one k-point, among the states within 0.1 eV of the edge.", "The remaining notes are on the crystal's structure and ground state.", "In a crystal of molecules, the gap in r²SCAN+rVV10 was typically 35 to 45% narrower than by G₀W₀ in our tests."], "caution": "Some of these results are doubtful; see the notes after them.", "values": {"electron_mass_mₑ": 0.5, "electron_masses_by_direction_mₑ": {"at 18° from a": 0.48, "at 11° from [1−11]": 0.49, "at 15° from [011]": 0.53}, "electron_density_of_states_mass_mₑ": 0.49, "effective_density_of_conduction_states_at_300_K_per_cm3": 8.7e+18, "conduction_bottom_at": "Γ", "distance_to_the_next_conduction_band_eV": 1.21, "hole_mass_mₑ": 4.3, "hole_masses_by_direction_mₑ": {"at 16° from [110]": 2.1, "at 21° from [1−10]": 7.8, "at 5° from [011]": 11}, "hole_density_of_states_mass_mₑ": 5.9, "effective_density_of_valence_states_at_300_K_per_cm3": 3.6e+20, "valence_top_at": "Γ", "distance_to_the_next_valence_band_eV": 0.05}, "structure": {"cell": {"a": 5.701, "b": 7.242, "c": 10.719, "alpha": 108.41, "beta": 103.99, "gamma": 90.6}, "sites": [["P", "2i", 0.0958, 0.3519, 0.1934], ["P", "2i", 0.2794, 0.6948, 0.4333], ["N", "2i", 0.1378, 0.4848, 0.3491], ["N", "2i", 0.1612, 0.1263, 0.1595], ["N", "2i", 0.177, 0.851, 0.3565], ["N", "2i", 0.198, 0.6784, 0.8695], ["N", "2i", 0.2596, 0.7284, 0.5879], ["N", "2i", 0.271, 0.4443, 0.1232], ["N", "2i", 0.4261, 0.2621, 0.5452], ["H", "2i", 0.0033, 0.1613, 0.6908], ["H", "2i", 0.0371, 0.0255, 0.1598], ["H", "2i", 0.121, 0.652, 0.6005], ["H", "2i", 0.2534, 0.9915, 0.4021], ["H", "2i", 0.2772, 0.7721, 0.9638], ["H", "2i", 0.2737, 0.3675, 0.0257], ["H", "2i", 0.3025, 0.5717, 0.8355], ["H", "2i", 0.309, 0.8627, 0.66], ["H", "2i", 0.2921, 0.5914, 0.145], ["H", "2i", 0.3341, 0.0895, 0.172], ["H", "2i", 0.3183, 0.3382, 0.4924], ["H", "2i", 0.377, 0.2576, 0.6296], ["Cl", "2i", 0.3631, 0.1601, 0.8302]], "relaxed_in": "r²SCAN+rVV10", "starting_structure": "a calculated one from the Materials Project"}, "ground_state": {"method": "r²SCAN+rVV10", "program": "dft", "energy_above_hull_meV_per_atom": 11, "magnetic_order": "none"}, "notes_on_the_results": {"on_the_method": {"known_error": "We have no test on crystals of molecules or on bands as narrow as its holes', whose masses depend strongly on the functional, and whose real carriers often hop as small polarons."}}, "run_times": {"this_property": ["r²SCAN+rVV10 single point with band energies, 6 runs (44 atoms, 30 k-points): from 6 s (bands at 1 k-point) to 33 s (bands at 320 k-points) on 16 vCPUs (AMD EPYC), summing to 2.0 min.", "BoltzTraP2, band interpolation and Boltzmann transport (44 atoms, 6 bands, 545 irreducible k-points): 10 s on 4 vCPUs (AMD EPYC).", "Together these used 33 vCPU-minutes."]}}